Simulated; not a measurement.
{"formula": "Hf3TiO8", "space_group": "I-42m", "property": "surface energy and band edges", "of": {"face": "(1 1 2)", "terminations": ["2 O, with O at 0.13 Å beneath it as cut", "O, with O at 0.31 Å and 2 O at 0.55 Å beneath it as cut"]}, "method": {"name": "r²SCAN on a slab, with HSE06 for the band edges that are marked so", "program": "dft", "known_error": "In our tests on ten faces, ionisation energies were on average 0.4 eV off in HSE06 and 0.8 in r²SCAN, and up to 1.1 and 1.7 too low (MgO), and seven faces' affinities 0.3 and 0.4 eV off on average, and up to 0.9 and 1.2; the surface energy is untested."}, "notes": ["The band edges are the crystal's own, and leave out the face's states in the gap, which either side may hold.", "The cut breaks 13.4 Hf–O (2.04 to 2.43 Å) and 4.5 Ti–O (1.85 to 2.64 Å) bonds per nm², for the two new faces together.", "The slab's two sides differ, so its energy and stress are their means, and any pair of numbers is in the order of the terminations.", "The slab is bare and stoichiometric. A learned potential (PET-OMat) chose its cut and starting positions, from which r²SCAN relaxed it, with its middle held. A reconstruction may have been missed.", "The values leave out spin–orbit coupling.", "The remaining notes are on the crystal's structure and ground state.", "In a wide-gap oxide of Ti, V, Nb, Ta, Mo or W, the gap in r²SCAN is typically 0 to 15% below the measured edge of absorption, by our tests."], "caution": "Some of these results are doubtful; see the notes after them.", "values": {"mean_surface_energy_J_per_m2": 1.43, "ionisation_energy_eV": [7.72, 7.57], "electron_affinity_eV": [3.84, 3.69], "ionisation_energy_hse06_eV": [8.41, 8.25], "electron_affinity_hse06_eV": [3.26, 3.09], "filled_surface_states_above_valence_top_eV": 0.52, "empty_surface_states_below_conduction_bottom_eV": 0.2, "mean_tensile_surface_stress_averaged_over_directions_N_per_m": 4.3, "outer_atoms_move_out_from_slab_middle_A": [{"O": -0.09}, {"O": -0.13}]}, "structure": {"cell": {"a": 5.012, "c": 10.408}, "sites": [["Hf", "2a", 0, 0, 0], ["Hf", "4d", 0, 0.5, 0.25], ["Ti", "2b", 0, 0, 0.5], ["O", "8i", 0.208, 0.208, 0.1572], ["O", "8i", 0.2238, 0.2238, 0.4084]], "relaxed_in": "r²SCAN", "starting_structure": "an ordered model of a disordered alloy, made by putting other elements into a structure from the Materials Project or the Crystallography Open Database and relaxing it with the learned potential PET-OMat", "slab": {"atoms": 72, "thickness_A": 17.6, "surface_cell": {"a": 6.3, "b": 7.09, "gamma": 90.0}}}, "ground_state": {"method": "r²SCAN", "program": "dft", "energy_above_hull_meV_per_atom": 35, "magnetic_order": "none"}, "notes_on_the_results": {"notes": ["The surface stress isn't converged with thickness: a thinner slab gives 5.1 N/m."]}, "run_times": {"this_property": ["The learned potential PET-OMat, first guess at the structure, which DFT may not use (12 atoms): 8 s on 4 vCPUs (AMD EPYC).", "The learned potential PET-OMat, screening and relaxations of candidate slabs, 3 runs (at most 128 atoms): from 98 s (1 face) to 6.0 min (12 faces) on 16 vCPUs (Intel Xeon), summing to 9.6 min.", "r²SCAN single point, 10 runs: from 12 s (12 atoms, 80 k-points) to 68 s (48 atoms, 12 k-points, cell with vacuum) on 4 vCPUs, summing to 4.7 min.", "r²SCAN single point, 5 runs (cell with vacuum): from 22 s (36 atoms, 16 k-points) to 49 s (72 atoms, 12 k-points) on 16 vCPUs (AMD EPYC), summing to 3.3 min.", "r²SCAN relaxation in a fixed cell, 2 runs (cell with vacuum): 28 s (24 atoms, 16 k-points, 5 steps) and 52 s (48 atoms, 9 k-points, 6 steps) on 4 vCPUs.", "r²SCAN relaxation in a fixed cell, 4 runs (cell with vacuum): from 19 s (36 atoms, 16 k-points, 5 steps) to 89 s (72 atoms, 9 k-points, 8 steps) on 16 vCPUs, summing to 4.2 min.", "r²SCAN single point with band energies, 3 runs (cell with vacuum): from 28 s (36 atoms, 16 k-points, bands at 24 k-points) to 97 s (72 atoms, 12 k-points, bands at 16 k-points) on 16 vCPUs (AMD EPYC), summing to 3.6 min.", "r²SCAN single point with band energies (12 atoms, 75 k-points, bands at 1 k-point): 9 s on 4 vCPUs (AMD EPYC).", "HSE06 single point with band energies (12 atoms, 75 k-points, bands at 5 k-points): 29 s on 16 vCPUs (AMD EPYC).", "HSE06 single point, 3 runs (cell with vacuum): from 1.7 min (24 atoms, 9 k-points) to 11 min (48 atoms, 4 k-points) on 16 vCPUs (AMD EPYC), summing to 22 min.", "Together these used 12 vCPU-hours.", "These runs were for 3 cuts of its faces together."]}}